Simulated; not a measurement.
{"formula": "Ti4Rh5Zn", "space_group": "P4/mmm", "property": "Bader charges", "method": {"name": "r²SCAN, with Bader's analysis of the density", "program": "our DFT code", "known_error": "In our tests on over 100 crystals, our DFT code's and VASP's mean charges of an element differed by 0.01 e in the median, and by about 0.3 e at most, in perchlorates, where our DFT code's match a calculation with all the electrons."}, "notes": ["Sites are numbered by element in the order of the structure's list, and are given only where an element's atoms differ by 0.05 e or more.", "A Bader charge is not an oxidation state: in a salt it's usually smaller, and in an alloy it also counts how the atoms share the space.", "Our own script averages the atoms' charges, and gives any maximum of the density on a bond between two like atoms of a non-metal or metalloid to those atoms.", "Electrons between the atoms, as in an electride, count as an atom's unless the density has a maximum there."], "values": {"mean_charges_e": {"Ti": 1.48, "Rh": -1.25, "Zn": 0.32}, "charges_of_unlike_sites_e": {"Ti1": 1.46, "Ti2": 1.51, "Rh1": -1.46, "Rh2": -1.4, "Rh3": -0.99}, "mean_basin_volumes_Å3": {"Ti": 9.3, "Rh": 19.1, "Zn": 11.6}}, "structure": {"cell": {"a": 3.125, "c": 14.801}, "sites": [["Ti", "2g", 0, 0, 0.1007], ["Ti", "2g", 0, 0, 0.3072], ["Rh", "1c", 0.5, 0.5, 0], ["Rh", "2h", 0.5, 0.5, 0.2022], ["Rh", "2h", 0.5, 0.5, 0.3999], ["Zn", "1b", 0, 0, 0.5]], "relaxed_in": "r²SCAN", "starting_structure": "a calculated one from the Alexandria database"}, "ground_state": {"method": "r²SCAN", "program": "our DFT code", "energy_above_hull_meV_per_atom": 38, "magnetic_order": "none"}, "run_times": {"this_property": ["Our DFT code, r²SCAN single point with Bader charges (10 atoms, 676 k-points): 18 s on 4 vCPUs (AMD EPYC)."]}}